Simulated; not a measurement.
{"formula": "LiBa5Nb4O15", "space_group": "R-3m", "property": "electric field gradients and quadrupole couplings", "method": {"name": "r²SCAN", "program": "dft", "known_error": "In our tests on 74 crystals, none a known magnet or with a U, 83 quadrupole couplings lay typically 10% from the measured ones, but small ones can be far off, and in four salts with nearly degenerate d orbitals Fe's Mössbauer splittings were mostly 1.6 to 3 times too large."}, "notes": ["The gradients are for atoms at rest. Vzz is the tensor's principal value of largest size. A coupling is the size of eQVzz/h, for the isotope's tabulated quadrupole moment Q (Stone, IAEA, INDC(NDS)-0833, 2021). A site's number counts its element's sites in the structure's order.", "The gradients are those of the magnetic state, whose order, uneven filling of the orbitals or slight distortion can give a site a gradient or an asymmetry that the structure's symmetry forbids. Where it makes a site's atoms differ, the largest is given. An NQR line leaves out the hyperfine field of that order, which would split it.", "The remaining notes are on the crystal's structure and ground state.", "Without a U, r²SCAN can turn an insulating oxide or halide with moments into a metal.", "r²SCAN can give a metal moments that are too large, or that the real one lacks, and can choose the wrong order."], "caution": "Some of these results are doubtful; see the notes after them.", "structure": {"cell": {"a": 5.805, "c": 35.759}, "sites": [["Li", "3a", 0, 0, 0], ["Ba", "3b", 0, 0, 0.5], ["Ba", "6c", 0, 0, 0.0967], ["Ba", "6c", 0, 0, 0.3022], ["Nb", "6c", 0, 0, 0.1997], ["Nb", "6c", 0, 0, 0.3978], ["O", "9d", 0.5, 0, 0.5], ["O", "18h", 0.1595, 0.8405, 0.6298], ["O", "18h", 0.165, 0.835, 0.2311]], "relaxed_in": "r²SCAN", "starting_structure": "a measured one from the Crystallography Open Database"}, "values": {"sites": {"Li": {"Vzz_1e21_V_per_m2": -0.03}, "Ba1": {"Vzz_1e21_V_per_m2": -2.54, "asymmetry": 0.0, "isotope": "137Ba", "quadrupole_coupling_size_MHz": 14.5, "highest_NQR_line_MHz": 7.25}, "Ba2": {"Vzz_1e21_V_per_m2": -1.3, "asymmetry": 0.0, "isotope": "137Ba", "quadrupole_coupling_size_MHz": 7.44, "highest_NQR_line_MHz": 3.72}, "Ba3": {"Vzz_1e21_V_per_m2": 3.11, "asymmetry": 0.0, "isotope": "137Ba", "quadrupole_coupling_size_MHz": 17.7, "highest_NQR_line_MHz": 8.87}, "Nb1": {"Vzz_1e21_V_per_m2": 1.35, "asymmetry": 0.0, "Vzz_axis": "along c", "isotope": "93Nb", "quadrupole_coupling_size_MHz": 10.4, "highest_NQR_line_MHz": 1.73}, "Nb2": {"Vzz_1e21_V_per_m2": 0.92, "asymmetry": 0.0, "Vzz_axis": "along c", "isotope": "93Nb", "quadrupole_coupling_size_MHz": 7.14, "highest_NQR_line_MHz": 1.19}, "O1": {"Vzz_1e21_V_per_m2": 1.18, "asymmetry": 0.06, "isotope": "17O", "quadrupole_coupling_size_MHz": 0.728, "highest_NQR_line_MHz": 0.218}, "O2": {"Vzz_1e21_V_per_m2": -1.53, "asymmetry": 0.24, "isotope": "17O", "quadrupole_coupling_size_MHz": 0.947, "highest_NQR_line_MHz": 0.281}, "O3": {"Vzz_1e21_V_per_m2": 1.39, "asymmetry": 0.09, "isotope": "17O", "quadrupole_coupling_size_MHz": 0.862, "highest_NQR_line_MHz": 0.258}}}, "ground_state": {"method": "r²SCAN", "program": "dft", "energy_above_hull_meV_per_atom": 2, "magnetic_order": "ferromagnetic", "kind_of_order_is_decided_in_this_method": false}, "notes_on_the_results": {"notes": ["By Löwdin's projections, Nb1's d orbitals hold 3.17 electrons, and dxy + dx²−y² − (dxz + dyz)/2 − dz² is 0.00, with z along the axis of Vzz; Nb2's d orbitals hold 3.15 electrons, and dxy + dx²−y² − (dxz + dyz)/2 − dz² is +0.03, with z along the axis of Vzz. These counts move charge from anions to cations, so they compare only between sites with like neighbours, and to about 0.03 electron. A positive imbalance makes Vzz more positive, but uneven p orbitals, which aren't counted, often outweigh it.", "At Li, Ba1, Ba2, Ba3, O1, O2 and O3, a coarser mesh of k-points may change the gradient by up to a quarter, or by 0.04 × 10²¹ V/m² where it is small.", "At Li the asymmetry comes out as 0.00, and 7Li's coupling and highest NQR line as 0.028 and 0.014 MHz. Only Vzz is given as a value, and it shows only that the gradient is near zero, since in a metal so small a one may be mostly the k-mesh's noise.", "The remaining notes are on the crystal's structure and ground state.", "The magnetic order is undecided, since the lowest states are too close to rank with confidence.", "The Nb ions lie on a symmetry axis and, by a rough count from the net moment, may have their d level partly filled, and no run started from a Jahn–Teller distortion that alternates from ion to ion. So r²SCAN could have missed a gap that needs such a distortion, or an order of the orbitals or charges.", "The ground state's Fermi level lies about 0.4 eV above a gap of about 2.7 eV, with 1 electron between them for every 25 atoms. A functional without exact exchange, or a high symmetry, can spread out a carrier that the real crystal traps."]}, "run_times": {"this_property": ["r²SCAN single point with electric field gradients, 2 runs (25 atoms, spin-polarised): 26 s (392 k-points) and 33 s (196 k-points) on 16 vCPUs (AMD EPYC).", "r²SCAN single point (25 atoms, 338 k-points, spin-polarised): 60 s on 16 vCPUs (AMD EPYC).", "Together these used 32 vCPU-minutes."]}}